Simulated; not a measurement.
{"formula": "ScIr2", "space_group": "Fd-3m", "property": "relaxed structure and ground state", "method": {"name": "BEEF-vdW", "program": "VASP 6.6.1", "in_general": "The crystal is relaxed with density functional theory in VASP, a plane-wave PAW code, using BEEF-vdW, a nonlocal van der Waals functional that was trained on molecules, solids and surfaces, with spin. DFT starts from a learned potential's guess (PET-MAD or PET-OMat) where that lies near the starting structure, and from the starting structure too where the guess goes far. A few collinear magnetic orders are tried wherever a moment survives, and the relaxation keeps the starting symmetry unless such an order lowers it. All this is at 0 K, for perfectly ordered crystals, without zero-point energy, spin–orbit coupling or a Hubbard U. VASP gives the energies, forces and stresses, and our own optimiser moves the atoms and the cell, with the stress corrected for the finite cutoff."}, "values": {"volume_Å3_per_atom": 17.02, "density_g_per_cm3": 13.96, "formation_energy_eV_per_atom": -0.725, "band_gap_eV": 0.0, "magnetic_order": "none"}, "structure": {"origin_choice": 2, "cell": {"a": 7.42}, "sites": [["Sc", "8a", 0.125, 0.125, 0.125], ["Ir", "16d", 0.5, 0.5, 0.5]], "relaxed_in": "BEEF-vdW", "starting_structure": "a measured one from the Crystallography Open Database", "before_relaxation": {"space_group": "Fd-3m", "origin_choice": 2, "cell": {"a": 7.348}, "sites": [["Sc", "8a", 0.125, 0.125, 0.125], ["Ir", "16d", 0.5, 0.5, 0.5]]}}, "measured": ["Measured at an unlisted temperature: a = 7.348 Å (Compton and Matthias, Acta Crystallographica 12, 651, 1959; COD 2310175). The relaxed volume is 3.0% larger."], "notes_on_the_results": {"notes": ["Relaxed ScIr₂: space group Fd-3m, 6 atoms in the primitive cell, 17.02 Å³ per atom, 13.96 g/cm³", "Neighbours: Sc has 12 Ir at 3.08 Å and 4 Sc at 3.21 Å. Ir has 6 Ir at 2.62 Å and 6 Sc at 3.08 Å [icosahedron].", "Formation energy: −0.725 eV per atom, from hcp Sc (space group P6_3/mmc, ferromagnetic in BEEF-vdW, unlike the real metal) and fcc Ir (space group Fm-3m).", "Magnetism: no moments. No lower state came from starting with parallel or opposed spins.", "Band gap (BEEF-vdW): none, so it is a metal. The density of states at the Fermi level, averaged over about 0.1 eV, is 0.62 per eV per atom."]}, "run_times": {"this_calculation": ["VASP, BEEF-vdW single point, 9 runs: from 24 s (6 atoms, 6×6×6 k-mesh, light settings) to 4.0 min (12 atoms, 108 k-points, spin-polarised, light settings) on 16 vCPUs (AMD EPYC), summing to 11 min.", "The learned potential PET-OMat, finite-difference Hessian to precondition DFT's relaxation (6 atoms): 13 s on 4 vCPUs (AMD EPYC).", "VASP, BEEF-vdW relaxation (6 atoms, 6×6×6 k-mesh, 3 steps): 56 s on 16 vCPUs (AMD EPYC).", "VASP, BEEF-vdW single point with band energies (6 atoms, 432 k-points, bands at 45 k-points): 64 s on 16 vCPUs (AMD EPYC).", "Together these used 3.4 vCPU-hours."]}}